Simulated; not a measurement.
{"formula": "KCoTiSe3", "space_group": "P2_1/m", "property": "relaxed structure and formation energy", "method": {"name": "r²SCAN", "program": "dft", "known_error": "On compounds other than oxides and halides in our tests, it missed measured formation enthalpies by 0.06 eV per atom and volumes by 1.6% on average. Its competing phases and elements may have used any of our builds. Put on one zero, their energies agreed within 0.13 meV per atom in nine of ten, but about one magnetic run in fifty ended in another state."}, "notes": ["A learned potential took the relaxation's first steps, and DFT finished it. No distortion of lower symmetry was looked for, except any that an order of spins or orbitals brings, so the crystal may be unstable against one.", "The hull is built from a list of measured and predicted phases of these elements, in the same method. Most of those were relaxed by a learned potential and then loosely by DFT, which in a few left the potential's cell as it was.", "In our tests the cohesive energies of 22 transition metals missed by 0.4 eV per atom on average, and a compound carries its elements' errors in proportion.", "A label such as Se1 counts that element's sites, in the structure's order.", "Our list of phases has no other structure of this formula, so none was compared.", "r²SCAN's large moments can open a gap in a chalcogenide or pnictide of Fe, Co or Ni that is really a metal, as FeSe is, though a real gap may also be over twice as wide.", "r²SCAN can choose the wrong magnetic order, or give one to a crystal that really has none."], "caution": "Some of these results are doubtful; see the notes after them.", "values": {"formation_energy_eV_per_atom": -1.117, "energy_above_hull_meV_per_atom": 0, "cohesive_energy_eV_per_atom": 4.09, "band_gap_eV": 0.35, "gap_is_direct": false, "least_direct_gap_eV": 0.49, "density_g_per_cm3": 4.53, "volume_Å3_per_atom": 23.41, "magnetic_order": "antiferromagnetic", "kind_of_order_is_decided_in_this_method": true, "net_moment_μB_per_formula_unit": 0.0, "dimensions_of_bonding": 3, "is_polar": false, "nearest_neighbours_Å": {"Co–Se": 2.36, "Ti–Se": 2.53, "K–Se": 3.24}, "neighbours": {"K": "7 Se at 3.24 to 3.43 Å", "Co": "4 Se (1 at 2.36, 2 at 2.44 and 1 at 2.47 Å), 2 Co at 2.70 Å and 2 Ti at 2.95 Å [CoSe₄ tetrahedron, angles 99 to 113°]", "Ti": "6 Se at 2.53 to 2.66 Å and 2 Co at 2.95 Å [TiSe₆ octahedron, angles 81 to 102°]", "Se1": "1 Co at 2.36 Å, 2 Ti at 2.59 Å and 3 K (2 at 3.33 and 1 at 3.43 Å)", "Se2": "3 Ti (2 at 2.61 and 1 at 2.66 Å) and 2 K at 3.24 Å", "Se3": "3 Co (2 at 2.44 and 1 at 2.47 Å), 1 Ti at 2.53 Å and 2 K at 3.41 Å"}, "shortest_distances_of_other_pairs_Å": {"K–K": 3.73, "Ti–Ti": 3.73, "K–Co": 3.92}, "lowest_mixture_of_other_formulas": [{"formula": "K2TiSe3", "space_group": "C2/c", "share_of_atoms": 0.4, "formation_energy_eV_per_atom": -1.456, "structure_is_by_analogy": true}, {"formula": "KTi3Se6", "space_group": "R-3", "share_of_atoms": 0.333, "formation_energy_eV_per_atom": -1.409, "structure_is_from": "our own calculations"}, {"formula": "CoSe", "space_group": "F-43m", "share_of_atoms": 0.2, "formation_energy_eV_per_atom": -0.304, "structure_is_by_analogy": true}, {"formula": "Co", "share_of_atoms": 0.067}], "energy_above_that_mixture_meV_per_atom": -4}, "structure": {"cell": {"a": 8.589, "b": 3.728, "c": 9.549, "beta": 113.27}, "sites": [["K", "2e", 0.2358, 0.25, 0.254], ["Co", "2e", 0.0789, 0.25, 0.607], ["Ti", "2e", 0.6923, 0.25, 0.1648], ["Se", "2e", 0.1144, 0.25, 0.8654], ["Se", "2e", 0.5313, 0.25, 0.8628], ["Se", "2e", 0.7717, 0.25, 0.4497]], "relaxed_in": "r²SCAN", "before_relaxation": {"source": "a calculated one from the Alexandria database", "space_group": "P2_1/m", "cell": {"a": 8.779, "b": 3.664, "c": 9.615, "beta": 114.91}, "sites": [["K", "2e", 0.2295, 0.25, 0.2475], ["Co", "2e", 0.0842, 0.25, 0.5994], ["Ti", "2e", 0.6932, 0.25, 0.1683], ["Se", "2e", 0.1158, 0.25, 0.8573], ["Se", "2e", 0.5325, 0.25, 0.8616], ["Se", "2e", 0.7826, 0.25, 0.4596]]}}, "notes_on_the_results": {"notes": ["Through its 4 Se, Co shares edges with 2 Co and 2 Ti, and corners with 2 Co (Co–Se–Co 99°) and 1 Ti. Through its 6 Se, Ti shares edges with 2 Co and 4 Ti, and a corner with 1 Co. That count leaves out K.", "The formation energy is relative to bcc K, ferromagnetic fcc Co (lower in r²SCAN than its usual form), ω-Ti (lower in r²SCAN than its usual form) and trigonal Se.", "The relaxed crystal is itself among the listed phases, one from Alexandria.", "Against the structure on which the magnetic orders were first compared, the lowest one's relaxation strains the crystal by up to 1.1% and shifts atoms by up to 0.12 Å.", "The band gap is indirect, from a point near k = (0.48, 0.07, −0.46) to the zone-boundary point k = (0, 0, 0.5). The least direct gap lies at Γ. Here k is in the reciprocal axes of the conventional cell."]}, "run_times": {"relaxation_and_ground_state": ["The learned potential PET-OMat, first guess at the structure, which DFT may not use (12 atoms): 20 s on 4 vCPUs (AMD EPYC).", "r²SCAN single point, 2 runs (12 atoms): 33 s (168 k-points, light settings) and 47 s (40 k-points, spin-polarised) on 4 vCPUs (Intel Xeon).", "r²SCAN single point, 15 runs (spin-polarised): from 14 s (24 atoms, 84 k-points, light settings) to 1.8 min (24 atoms, 72 k-points) on 16 vCPUs, summing to 9.4 min.", "r²SCAN relaxation, 3 runs (spin-polarised, 6 steps): from 41 s (12 atoms, 144 k-points) to 3.2 min (24 atoms, 36 k-points) on 16 vCPUs (Intel Xeon), summing to 5.2 min.", "r²SCAN single point with band energies, 2 runs (12 atoms, 144 k-points, spin-polarised): 51 s (bands at 37 k-points) and 2.5 min (bands at 150 k-points) on 16 vCPUs (Intel Xeon).", "Together these used 4.9 vCPU-hours."]}}